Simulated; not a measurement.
{"formula": "Ti2VPt", "space_group": "Ama2", "property": "electric field gradients and quadrupole couplings", "method": {"name": "r²SCAN", "program": "dft", "known_error": "These runs use the DFT code's usual PAW data, as the ground state did."}, "notes": ["The gradients are for atoms at rest. Vzz is the tensor's principal value of largest size. A coupling is the size of eQVzz/h, for the isotope's tabulated quadrupole moment Q (Stone, IAEA, INDC(NDS)-0833, 2021). A site's number counts its element's sites in the structure's order.", "Spin–orbit coupling is left out, which can move the gradients at and beside Pt. In our tests it moved some heavy elements' by next to nothing, and Bi's in Bi₂Se₃ by over half.", "We haven't compared a gradient at Pt with measurement, so the known error doesn't cover it.", "The gradients are those of the magnetic state, whose order, uneven filling of the orbitals or slight distortion can give a site a gradient or an asymmetry that the structure's symmetry forbids. Where it makes a site's atoms differ, the largest is given. An NQR line leaves out the hyperfine field of that order, which would split it.", "The remaining notes are on the crystal's structure and ground state.", "r²SCAN can give a metal moments that are too large, or that the real one lacks, and can choose the wrong order."], "caution": "Some of these results are doubtful; see the notes after them.", "structure": {"cell": {"a": 4.947, "b": 7.007, "c": 7.002}, "sites": [["Ti", "4a", 0, 0, 0], ["Ti", "4b", 0.25, 0.1248, 0.3802], ["V", "4b", 0.25, 0.3774, 0.129], ["Pt", "4b", 0.25, 0.252, 0.752]], "relaxed_in": "r²SCAN", "starting_structure": "a calculated one from the Open Quantum Materials Database"}, "values": {"sites": {"Ti1": {"Vzz_1e21_V_per_m2": 4.52, "asymmetry": 0.05, "isotope": "49Ti", "quadrupole_coupling_size_MHz": 27.0, "highest_NQR_line_MHz": 5.78}, "Ti2": {"Vzz_1e21_V_per_m2": 3.54, "asymmetry": 0.17, "isotope": "49Ti", "quadrupole_coupling_size_MHz": 21.1, "highest_NQR_line_MHz": 4.51}, "V": {"Vzz_1e21_V_per_m2": 2.9, "asymmetry": 0.31, "isotope": "51V", "quadrupole_coupling_size_MHz": 3.65, "highest_NQR_line_MHz": 0.775}, "Pt": {"Vzz_1e21_V_per_m2": -3.44, "asymmetry": 0.67, "Vzz_axis": "at 31° to its shortest bond (to Ti)"}}}, "ground_state": {"method": "r²SCAN", "program": "dft", "energy_above_hull_meV_per_atom": 0, "magnetic_order": "antiferromagnetic"}, "notes_on_the_results": {"notes": ["By Löwdin's projections in the DFT code, Pt's d orbitals hold 8.83 electrons, and dxy + dx²−y² − (dxz + dyz)/2 − dz² is +0.01, with z along the axis of Vzz. These counts move charge from anions to cations, so they compare only between sites with like neighbours, and to about 0.03 electron. A positive imbalance makes Vzz more positive, but uneven p orbitals, which aren't counted, often outweigh it.", "The gradient at Pt is what is left of large parts that cancel.", "At Ti1, Ti2 and V, a coarser mesh of k-points may change the gradient by up to a quarter, or by 0.04 × 10²¹ V/m² where it is small."]}, "run_times": {"this_property": ["r²SCAN single point with electric field gradients (16 atoms, 784 k-points, spin-polarised): 88 s on 16 vCPUs (Intel Xeon).", "r²SCAN single point with electric field gradients on a coarser k-mesh as a check (16 atoms, 350 k-points, spin-polarised): 99 s on 16 vCPUs (Intel Xeon).", "r²SCAN single point (16 atoms, 350 k-points, spin-polarised): 79 s on 16 vCPUs (AMD EPYC).", "Together these used 71 vCPU-minutes."]}}